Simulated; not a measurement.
{"formula": "YSc2Ga2", "space_group": "P4/mbm", "property": "orbital make-up of the electronic states", "method": {"name": "r²SCAN, with Löwdin's projections of the states", "program": "our DFT code", "known_error": "In our tests on 61 crystals, our DFT code and VASP agreed within 0.05 eV on a centre and 1 point on a share nine times in ten, but another choice of orbitals often changes a share by 10 to 60% of itself, and typically moves a centre by 0.1 eV, or by 0.3 for an early metal's d and 0.7 for a metal's p."}, "notes": ["Our DFT code projects the states on free atoms' orbitals, made orthogonal by Löwdin's method, and our own script averages over energy, so counts and shares are approximate.", "A shell's centre is the mean energy of the middle 80% of its filled states, over all its element's atoms, and its marks are the means around their 10% and 90% points. Its count includes its share of the bonds, so a formally empty shell has one too.", "Energies are from the Fermi level, and states are counted down to −17 eV. A shell may have gaps between its marks, so its centre is a mean and needn't be a level. Weight in a distant band can pull a mark far out, and the centre too.", "Densities of states are of both spins, and are converged to about 5%, except beside narrow peaks and in dips. Those at the Fermi level are averaged over about 0.1 eV, so beside a steep edge they take in its tail.", "The rest of the states lies in shells that aren't named, such as most elements' outer s, or in no orbital, as between the atoms. Most metals' empty p shells aren't projected on, so their neighbours' counts and shares take in part of that weight.", "The d shells of Y and Sc are wide enough to take in part of the neighbours' states, so their weight in the filled states and at the Fermi level can be too high."], "caution": "The crystal's structure or ground state is in some doubt; see the notes after the results.", "values": {"filled_shells": {"Y 4d": {"electrons_per_atom": 2.1, "centre_eV": -1.31, "lower_mark_eV": -4.9, "upper_mark_eV": -0.3}, "Sc 3d": {"electrons_per_atom": 1.8, "centre_eV": -1.36, "lower_mark_eV": -4.7, "upper_mark_eV": -0.3}, "Ga 4s": {"electrons_per_atom": 1.3, "centre_eV": -6.18, "lower_mark_eV": -7.5, "upper_mark_eV": -3.3}, "Ga 4p": {"electrons_per_atom": 2.5, "centre_eV": -1.81, "lower_mark_eV": -4.4, "upper_mark_eV": -0.5}}, "states_at_the_fermi_level_per_eV_per_atom": 0.43, "mean_states_per_eV_per_atom_in_ranges_from_the_fermi_level": {"−1.5 to 0 eV": 0.83, "−0.3 to 0 eV": 0.47, "0 to 0.3 eV": 0.56, "0 to 1.5 eV": 0.88}, "shares_at_the_fermi_level_percent": {"Sc 3d": 42, "Y 4d": 33, "Ga 4p": 19, "Ga 4s": 1, "the rest": 5}, "states_at_the_fermi_level_per_eV_per_atom_of_its_element": {"Y 4d": 0.7, "Sc 3d": 0.45, "Ga 4s": 0.014, "Ga 4p": 0.2}}, "structure": {"cell": {"a": 8.143, "c": 3.32}, "sites": [["Y", "2a", 0, 0, 0], ["Sc", "4h", 0.141, 0.641, 0.5], ["Ga", "4g", 0.3374, 0.8374, 0]], "relaxed_in": "r²SCAN", "starting_structure": "a calculated one from the Alexandria database"}, "ground_state": {"method": "r²SCAN", "program": "our DFT code", "energy_above_hull_meV_per_atom": 120, "magnetic_order": "ferromagnetic", "kind_of_order_is_decided_in_this_method": false}, "notes_on_the_results": {"notes": ["Within 1.5 eV of the Fermi level the density of states, per eV and atom and averaged over about 0.1 eV, is highest (1.50) at +0.75 eV. It stays above half of that from +0.33 to +1.03 eV. Within 1.5 eV of the Fermi level it is lowest (0.40) at −0.05 eV.", "The remaining notes are on the crystal's structure and ground state.", "The magnetic order is undecided, since the lowest states are too close to rank with confidence. DFT often gives a metal weak moments that the real one lacks, so this one's may not be real."]}, "run_times": {"this_property": ["Our DFT code, r²SCAN single point with density of states (10 atoms, 275 k-points, 1,280-point k-mesh for the density of states, spin-polarised): 41 s on 16 vCPUs (AMD EPYC)."]}}